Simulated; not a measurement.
{"formula": "Ta3Ru4Zn", "space_group": "Pmmm", "property": "electric field gradients and quadrupole couplings", "method": {"name": "r²SCAN", "program": "dft", "known_error": "In our tests on 74 crystals, none a known magnet or with a U, 83 quadrupole couplings lay typically 10% from the measured ones, but small ones can be far off, and in four salts with nearly degenerate d orbitals Fe's Mössbauer splittings were mostly 1.6 to 3 times too large."}, "notes": ["The gradients are for atoms at rest. Vzz is the tensor's principal value of largest size. A coupling is the size of eQVzz/h, for the isotope's tabulated quadrupole moment Q (Stone, IAEA, INDC(NDS)-0833, 2021). A site's number counts its element's sites in the structure's order.", "Spin–orbit coupling is left out, which can move the gradients at and beside Ta. In our tests it moved some heavy elements' by next to nothing, and Bi's in Bi₂Se₃ by over half.", "The gradients are those of the magnetic state, whose order, uneven filling of the orbitals or slight distortion can give a site a gradient or an asymmetry that the structure's symmetry forbids. Where it makes a site's atoms differ, the largest is given. An NQR line leaves out the hyperfine field of that order, which would split it."], "caution": "Some of these results are doubtful; see the notes after them.", "structure": {"cell": {"a": 3.178, "b": 4.364, "c": 8.725}, "sites": [["Ta", "1a", 0, 0, 0], ["Ta", "2r", 0, 0.5, 0.2614], ["Ru", "1f", 0.5, 0.5, 0], ["Ru", "1h", 0.5, 0.5, 0.5], ["Ru", "2s", 0.5, 0, 0.2475], ["Zn", "1c", 0, 0, 0.5]], "relaxed_in": "r²SCAN", "starting_structure": "a calculated one from the Alexandria database"}, "values": {"sites": {"Ta1": {"Vzz_1e21_V_per_m2": 6.15, "asymmetry": 0.36, "isotope": "181Ta", "quadrupole_coupling_size_MHz": 472, "highest_NQR_line_MHz": 99.7}, "Ta2": {"Vzz_1e21_V_per_m2": -4.83, "asymmetry": 0.12, "isotope": "181Ta", "quadrupole_coupling_size_MHz": 371, "highest_NQR_line_MHz": 79.3}, "Ru1": {"Vzz_1e21_V_per_m2": -2.7, "asymmetry": 0.63, "isotope": "101Ru", "quadrupole_coupling_size_MHz": 30.1, "highest_NQR_line_MHz": 8.45}, "Ru2": {"Vzz_1e21_V_per_m2": -5.09, "asymmetry": 0.39, "isotope": "101Ru", "quadrupole_coupling_size_MHz": 56.6, "highest_NQR_line_MHz": 16.5}, "Ru3": {"Vzz_1e21_V_per_m2": 2.52, "asymmetry": 0.35, "isotope": "101Ru", "quadrupole_coupling_size_MHz": 28.1, "highest_NQR_line_MHz": 8.23}, "Zn": {"Vzz_1e21_V_per_m2": -1.68, "asymmetry": 0.7, "Vzz_axis": "along b", "isotope": "67Zn", "quadrupole_coupling_size_MHz": 4.96, "highest_NQR_line_MHz": 1.38}}}, "ground_state": {"method": "r²SCAN", "program": "dft", "energy_above_hull_meV_per_atom": 34, "magnetic_order": "ferromagnetic", "kind_of_order_is_decided_in_this_method": false}, "notes_on_the_results": {"notes": ["At Ta1, Ta2, Ru1, Ru2 and Ru3, a coarser mesh of k-points may change the gradient by up to a quarter, or by 0.04 × 10²¹ V/m² where it is small.", "The remaining notes are on the crystal's structure and ground state.", "The crystal lies 34 meV per atom above another structure of this formula, one built by analogy with a form of Ru₄ZnSi₃, in space group P4/mmm.", "The magnetic order is undecided, since the lowest states are too close to rank with confidence. DFT often gives a metal weak moments that the real one lacks, so this one's may not be real.", "The moments vanish in a run with spin–orbit coupling, so the magnetic order that is given may exist only without it."]}, "run_times": {"this_property": ["r²SCAN single point with electric field gradients, 2 runs (8 atoms, spin-polarised): 35 s (1,540 k-points) and 2.5 min (3,276 k-points) on 16 vCPUs."]}}